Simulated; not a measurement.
{"formula": "CuMnO2", "space_group": "C2/m", "property": "the paramagnet's gap, local moments and mass enhancement, from its d electrons' repulsion", "method": {"name": "DFT+DMFT, starting from the crystal as relaxed in r²SCAN+U (U = 1.7 eV on Mn)", "program": "w2dynamics 1.1.5; Quantum ESPRESSO 7.5; TRIQS 4.0.2", "settings": {"double_counting": "following", "bands": "pbesol", "kelvin": 600, "anion_u": true}, "run_in": "PBEsol+DMFT at 600 K", "by_quantity": ["band gap: PBEsol+DMFT at 600 K, paramagnetic"], "in_general": "Dynamical mean-field theory solves open d shells' density–density repulsion by quantum Monte Carlo, without magnetic order, spin–orbit coupling or correlations between atoms. It starts from DFT, with a fixed U lowering anions' p levels. U is from linear response (±0.5 eV), and J 70% of the atom's. Gaps are mostly within 1 eV of measurement (Fe₂O₃'s is nearly doubled), γ within about threefold. Some Mott insulators stay metallic. This calculation starts from PBEsol's bands. In our tests its gaps on r²SCAN's and PBEsol's bands differed by up to about 0.8 eV, either way. On r²SCAN's its γ was lower in 9 of 10 metals, typically by 15%, and so further below measurement in 8. On r²SCAN's bands over a third of the high-spin oxides of Mn, Fe and Co didn't settle, and so got no values. On PBEsol's, the fluoride MnF₂'s gap is 2 to 4 eV too narrow. Quantum ESPRESSO gives the bands and U. TRIQS gives the orbitals and lattice sums, and w2dynamics the Monte Carlo, which TRIQS repeats. Our own scripts run the loop, fit the self-energy, and derive gaps, masses and γ.", "caveats": ["A broad band may give none, though it holds many states. The gap is found from a self-energy that is continued from imaginary frequencies, so gaps that differ by under about 0.4 eV may differ only by noise.", "Hund's coupling, the double counting and the use of a U on anions were chosen here to suit measured gaps, masses and heat capacities, perhaps including this crystal's."]}, "values": {"paramagnet's_state_by_DMFT_(insulator_semimetal_bad_metal_damped_metal_or_Fermi_liquid)": "insulator", "paramagnet's_gap_by_DMFT_in_eV": 1.4, "magnetic_ions'_share_of_the_states_at_the_poorer_edge_of_the_gap_by_DMFT_taken_as_0_if_there_is_no_gap_or_a_wide_band_sets_it_in_%": 14, "mass_enhancement_by_DMFT": null, "electronic_heat_capacity_coefficient_γ_by_DMFT_per_formula_unit_in_mJ/(mol_K²)": null, "paramagnet's_largest_lasting_local_moment_along_one_axis_by_DMFT_in_μB": 3.9, "largest_instantaneous_local_moment_along_one_axis_by_DMFT_in_μB": 4.0}, "structure": {"cell": {"a": 5.618, "b": 2.895, "c": 5.869, "beta": 103.96}, "sites": [["Cu", "2a", 0, 0, 0], ["Mn", "2d", 0, 0.5, 0.5], ["O", "4i", 0.0938, 0, 0.3197]], "relaxed_in": "r²SCAN+U (U = 1.7 eV on Mn)", "starting_structure": "a calculated one from the Materials Project"}, "notes_on_the_results": {"notes": ["DFT+DMFT of the paramagnet at 600 K, by w2dynamics and TRIQS on Quantum ESPRESSO's PBEsol bands without spin. The p levels are lowered by a fixed U, from linear response in other compounds: 8 eV on O. The d shells have U from linear response and J at 70% of the free atom's: 6.7 and 0.76 eV for Mn. Those of Cu have too few states just above or just below the Fermi level to count as open, and were left as bands.", "The paramagnet is an insulator, with a gap of 1.4 eV, where the bands have none. In their nearest 0.5 eV, the main bodies of states are 14% Mn d on the filled side and 67% Mn d on the empty one.", "Mn's d shell holds 4.62 electrons with its share of the bonds (5.15 in the bands), and that number fluctuates by ±0.65. Electrons in each orbital, lowest level first (x and y lie about along the site's four shortest bonds): t₂g 1.03; t₂g 1.03; t₂g (dxy) 1.04; eg (dz²) 1.06; eg (dx²−y²) 0.45.", "Mn's moment is 4.00 μB at any instant, as a root mean square along one axis, and 3.92 μB of that lasts rather than being screened. Its d states peak at about −2.6, +0.8 and +2.5 eV from the middle of the gap. Peaks that lie over 1 eV away are rough, and may merge. A broad band may give none, though it holds many states. The gap is found from a self-energy that is continued from imaginary frequencies, so gaps that differ by under about 0.4 eV may differ only by noise."]}, "run_times": {"this_calculation": ["Quantum ESPRESSO, DFPT@PBEsol linear-response Hubbard U with its ground state (4 atoms, 1 perturbed atom, coarse k- and q-meshes): 4.2 min on 16 vCPUs (AMD EPYC)."]}}